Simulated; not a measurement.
{"formula": "Sc3Co2", "space_group": "C2/m", "property": "magnetic ground state among collinear orders", "method": {"name": "r²SCAN", "program": "dft", "known_error": "On metals of V to Ni other than oxides and halides in our tests, it told rightly whether a magnet has a net moment or is an antiferromagnet in 82 of 96, made strong magnets' net moments 14% too large on average, and gave moments to 13 of 22 that have no magnetic order. Its competing phases and elements may have used any of our builds. Put on one zero, their energies agreed within 0.13 meV per atom in nine of ten, but about one magnetic run in fifty ended in another state."}, "notes": ["The moments are spins alone, and a site's is that within a sphere whose radius is about 0.4 of its atom's shortest bond.", "A label such as Sc1 counts that element's sites, in the structure's order.", "r²SCAN puts the magnetic metals Cr, Fe and Co too low in energy beside many of their compounds, so one that has been made can seem unstable, most of all where that element is among its competing phases.", "Plain r²SCAN's moments in the antiferromagnetic metals that we tested were about right where the measured ones are large, but 1 to 2 μB too high where those are about 2 μB or less. Plain r²SCAN also gives moments, small or large, to many metals that have no magnetic order."], "caution": "Some of these results are doubtful; see the notes after them.", "structure": {"cell": {"a": 13.387, "b": 3.32, "c": 8.797, "beta": 112.29}, "sites": [["Sc", "4i", 0.1009, 0, 0.1933], ["Sc", "4i", 0.36, 0, 0.108], ["Sc", "4i", 0.3642, 0, 0.4705], ["Co", "4i", 0.0265, 0, 0.6551], ["Co", "4i", 0.2467, 0, 0.7765]], "relaxed_in": "r²SCAN", "starting_structure": "a calculated one, made by putting other elements into a structure from the Materials Project or the Crystallography Open Database and relaxing it with the learned potential PET-OMat"}, "values": {"magnetic_order": "antiferromagnetic", "kind_of_order_is_decided_in_this_method": true, "net_moment_μB_per_formula_unit": 0.0, "site_moments_μB": {"Sc1": [0.26, -0.26], "Sc2": [0.15, -0.15], "Sc3": [0.03, -0.03], "Co1": [1.01, -1.01], "Co2": [0.98, -0.98]}, "list_of_orders": [{"order": "spins opposed in none of the Co1–Co1 pairs at 2.57 Å, none of the Co1–Co2 pairs at 2.66 Å, all of the Co2–Co2 pairs at 4.29 Å and none of the Co1–Co2 pairs at 4.58 Å", "energy_meV_per_magnetic_atom": -10.0}, {"order": "the ground state's order (spins opposed in all of the Co1–Co1 pairs at 2.57 Å, none of the Co1–Co2 pairs at 2.66 Å, all of the Co2–Co2 pairs at 4.29 Å and none of the Co1–Co2 pairs at 4.58 Å)", "energy_meV_per_magnetic_atom": -7.4}, {"order": "spins opposed in none of the Co1–Co1 pairs at 2.57 Å, none of the Co1–Co2 pairs at 2.66 Å, all of the Co2–Co2 pairs at 4.29 Å and all of the Co1–Co2 pairs at 4.58 Å", "energy_meV_per_magnetic_atom": -5.5}, {"order": "parallel spins on Co1 and Co2", "energy_meV_per_magnetic_atom": 0}]}, "ground_state": {"method": "r²SCAN", "program": "dft", "energy_above_hull_meV_per_atom": 105}, "notes_on_the_results": {"notes": ["By their coarse meshes of k-points, the list's energies can be several meV off.", "Spins are opposed in all of the Co1–Co1 pairs at 2.55 Å and in none of the Co1–Co2 pairs at 2.73 Å. The spins form (001) layers 1.0 to 3.6 Å apart, two up and two down.", "This is the lowest state found from 38 collinear starts. The list's distances and energies, per Co, are from rougher runs with fewer k-points, on one structure close to the final one. With the two compared states relaxed and with the full k-points, this state lies 7.4 meV per Co below parallel spins. The order that is lowest in the list ends 0.8 meV per Co above this one. The list leaves out further states, from −3.3 up."]}}